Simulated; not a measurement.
{"series": "Core levels of the products of the adsorption of compounds of Al on amorphous SiO₂ with 4.1 OH per nm²", "what_changes": "the ligands", "about": "These values are gathered from the members' own records, and the series may have further members that aren't given here. A pair of members is compared in the methods that have both. The methods disagree on it if two put it in opposite orders, each by more than any stated margin, and it's otherwise too close to tell if one is within that margin. Signs are counted likewise. A percentage is null where the mean size is within the margin. Agreement between methods doesn't show that they're right.", "quantities": [{"quantity": "Al 2p3/2 binding energy from the clean face's vacuum level, in eV", "methods_and_checks": ["Plane-wave PAW DFT in VASP 6.6.1, as the difference of total energies with and without a core hole, corrected on a surface for the hole's periodic images. Each functional takes the same structure, which r²SCAN+rVV10 in our DFT code relaxed, mostly from a learned potential's proposal. Each element's binding energies are tied to one measured line, so the functionals' agreement on their size shows little, and it's their changes between members that test them. The runs have a frozen core, and on our test molecules r²SCAN's 2p shifts of Al, Si, P and S were on average 6 to 7% larger than all-electron PySCF's, by up to 0.6 eV, and some metals' were off by as large a share or more. A small shift whose initial- and final-state parts nearly cancel can be off by a larger one. A member with unlike atoms of an element gives the sort that its note names. Unless the quantity names an element, that atom can be of another element from one member to the next, as the one that binds comes first. Outside metals each face has its own zero, its vacuum level, so a change of binding energy between faces includes that of their potentials, and spectra wouldn't show it as it stands. Members can differ in their site and coverage, and their own records have the known errors."], "members": [{"member": "AlHMe2", "note": "2p3/2 of Al in C2H6Al, bonded to 2 C, and to 2 O of the surface; its sort is unchecked against measurements", "r²SCAN": 79.15, "HSE06": 79.13, "PBEsol": 79.01}, {"member": "AlMe3", "note": "2p3/2 of Al in C2H6Al, bonded to 2 C, and to 2 O of the surface; its sort is unchecked against measurements", "r²SCAN": 79.1, "HSE06": 79.07, "PBEsol": 78.96}, {"member": "AlMe2(OiPr)", "note": "2p3/2 of Al in C4H10AlO, bonded to O and C, and to O of the surface; its sort is unchecked against measurements", "r²SCAN": 80.29, "HSE06": 80.31, "PBEsol": 80.12}, {"member": "AlEt3", "note": "2p3/2 of Al in C4H10Al, bonded to 2 C, and to O of the surface; its sort is unchecked against measurements", "r²SCAN": 79.29, "HSE06": 79.3, "PBEsol": 79.16}, {"member": "Al(NMe2)3", "note": "2p3/2 of Al in C6H20AlN3, bonded to 3 N, and to O of the surface; its sort is unchecked against measurements", "r²SCAN": 79.9, "HSE06": 79.89, "PBEsol": 79.7}], "agreement": {"margin": 0.1, "all methods": {"on_each_member's_sign": {"agree": 5, "disagree": 0}, "on_each_pair's_order": {"agree": 9, "disagree": 0, "too_close_to_tell": 1}}, "HSE06 against r²SCAN": {"on_each_member's_sign": {"agree": 5, "disagree": 0}, "on_each_pair's_order": {"agree": 9, "disagree": 0, "too_close_to_tell": 1}, "mean_difference": -0.006, "mean_absolute_difference_as_percent_of_the_mean_size": 0.0, "mean_absolute_difference_in_changes_between_members_as_percent_of_their_mean_size": 4.2}, "PBEsol against r²SCAN": {"on_each_member's_sign": {"agree": 5, "disagree": 0}, "on_each_pair's_order": {"agree": 9, "disagree": 0, "too_close_to_tell": 1}, "mean_difference": -0.156, "mean_absolute_difference_as_percent_of_the_mean_size": 0.2, "mean_absolute_difference_in_changes_between_members_as_percent_of_their_mean_size": 5.4}}}, {"quantity": "shift of the named atom's line from the free molecule's, in eV", "methods_and_checks": ["Plane-wave PAW DFT in VASP 6.6.1, as the difference of total energies with and without a core hole, corrected on a surface for the hole's periodic images. Each functional takes the same structure, which r²SCAN+rVV10 in our DFT code relaxed, mostly from a learned potential's proposal. Each element's binding energies are tied to one measured line, so the functionals' agreement on their size shows little, and it's their changes between members that test them. The runs have a frozen core, and on our test molecules r²SCAN's 2p shifts of Al, Si, P and S were on average 6 to 7% larger than all-electron PySCF's, by up to 0.6 eV, and some metals' were off by as large a share or more. A small shift whose initial- and final-state parts nearly cancel can be off by a larger one. A member with unlike atoms of an element gives the sort that its note names. Unless the quantity names an element, that atom can be of another element from one member to the next, as the one that binds comes first. Outside metals each face has its own zero, its vacuum level, so a change of binding energy between faces includes that of their potentials, and spectra wouldn't show it as it stands. Members can differ in their site and coverage, and their own records have the known errors."], "members": [{"member": "AlHMe2", "note": "2p3/2 of Al in C2H6Al, bonded to 2 C, and to 2 O of the surface; counted from free AlHMe2's Al bonded to H and 2 C; its sort is unchecked against measurements", "r²SCAN": -0.65, "HSE06": -0.63, "PBEsol": -0.77}, {"member": "AlMe3", "note": "2p3/2 of Al in C2H6Al, bonded to 2 C, and to 2 O of the surface; counted from free AlMe3's Al bonded to 3 C; its sort is unchecked against measurements", "r²SCAN": -0.24, "HSE06": -0.24, "PBEsol": -0.36}, {"member": "AlMe2(OiPr)", "note": "2p3/2 of Al in C4H10AlO, bonded to O and C, and to O of the surface; counted from free AlMe2(OiPr)'s Al bonded to O and 2 C; its sort is unchecked against measurements", "r²SCAN": 0.85, "HSE06": 0.88, "PBEsol": 0.75}, {"member": "AlEt3", "note": "2p3/2 of Al in C4H10Al, bonded to 2 C, and to O of the surface; counted from free AlEt3's Al bonded to 3 C; its sort is unchecked against measurements", "r²SCAN": 0.38, "HSE06": 0.42, "PBEsol": 0.29}, {"member": "Al(NMe2)3", "note": "2p3/2 of Al in C6H20AlN3, bonded to 3 N, and to O of the surface; counted from free Al(NMe2)3's Al bonded to 3 N; its sort is unchecked against measurements", "r²SCAN": 1.23, "HSE06": 1.21, "PBEsol": 1.14}], "agreement": {"margin": 0.1, "all methods": {"on_each_member's_sign": {"agree": 5, "disagree": 0}, "on_each_pair's_order": {"agree": 10, "disagree": 0}}, "HSE06 against r²SCAN": {"on_each_member's_sign": {"agree": 5, "disagree": 0}, "on_each_pair's_order": {"agree": 10, "disagree": 0}, "mean_difference": 0.014, "mean_absolute_difference_as_percent_of_the_mean_size": 3.3, "mean_absolute_difference_in_changes_between_members_as_percent_of_their_mean_size": 3.1}, "PBEsol against r²SCAN": {"on_each_member's_sign": {"agree": 5, "disagree": 0}, "on_each_pair's_order": {"agree": 10, "disagree": 0}, "mean_difference": -0.104, "mean_absolute_difference_as_percent_of_the_mean_size": 15.5, "mean_absolute_difference_in_changes_between_members_as_percent_of_their_mean_size": 1.9}}}, {"quantity": "C 1s binding energy from the clean face's vacuum level, in eV", "methods_and_checks": ["Plane-wave PAW DFT in VASP 6.6.1, as the difference of total energies with and without a core hole, corrected on a surface for the hole's periodic images. Each functional takes the same structure, which r²SCAN+rVV10 in our DFT code relaxed, mostly from a learned potential's proposal. Each element's binding energies are tied to one measured line, so the functionals' agreement on their size shows little, and it's their changes between members that test them. The runs have a frozen core, and on our test molecules r²SCAN's 2p shifts of Al, Si, P and S were on average 6 to 7% larger than all-electron PySCF's, by up to 0.6 eV, and some metals' were off by as large a share or more. A small shift whose initial- and final-state parts nearly cancel can be off by a larger one. A member with unlike atoms of an element gives the sort that its note names. Unless the quantity names an element, that atom can be of another element from one member to the next, as the one that binds comes first. Outside metals each face has its own zero, its vacuum level, so a change of binding energy between faces includes that of their potentials, and spectra wouldn't show it as it stands. Members can differ in their site and coverage, and their own records have the known errors."], "members": [{"member": "AlHMe2", "note": "1s of C in C2H6Al, bonded to 3 H and Al; its sort is unchecked against measurements", "r²SCAN": 288.79, "HSE06": 288.84, "PBEsol": 288.86}, {"member": "AlMe3", "note": "1s of C in CH3, bonded to 3 H, and to Si of the surface; its sort is unchecked against measurements", "r²SCAN": 290.57, "HSE06": 290.62, "PBEsol": 290.6}, {"member": "AlMe2(OiPr)", "note": "1s of C in CH3, bonded to 3 H, and to Si of the surface; its sort is unchecked against measurements", "r²SCAN": 290.16, "HSE06": 290.22, "PBEsol": 290.12}, {"member": "AlEt3", "note": "1s of C in C2H5, bonded to 2 H and C, and to Si of the surface; its sort is unchecked against measurements", "r²SCAN": 289.98, "HSE06": 290.05, "PBEsol": 289.99}, {"member": "Al(NMe2)3", "note": "1s of C in C6H20AlN3, bonded to 3 H and N; the mean of 2 at 291.08 and 4 at 291.87 in r²SCAN; its sort is unchecked against measurements", "r²SCAN": 291.61, "HSE06": 291.64, "PBEsol": 291.51}], "agreement": {"margin": 0.1, "all methods": {"on_each_member's_sign": {"agree": 5, "disagree": 0}, "on_each_pair's_order": {"agree": 10, "disagree": 0}}, "HSE06 against r²SCAN": {"on_each_member's_sign": {"agree": 5, "disagree": 0}, "on_each_pair's_order": {"agree": 10, "disagree": 0}, "mean_difference": 0.052, "mean_absolute_difference_as_percent_of_the_mean_size": 0.0, "mean_absolute_difference_in_changes_between_members_as_percent_of_their_mean_size": 1.4}, "PBEsol against r²SCAN": {"on_each_member's_sign": {"agree": 5, "disagree": 0}, "on_each_pair's_order": {"agree": 10, "disagree": 0}, "mean_difference": -0.006, "mean_absolute_difference_as_percent_of_the_mean_size": 0.0, "mean_absolute_difference_in_changes_between_members_as_percent_of_their_mean_size": 6.6}}}, {"quantity": "shift from the substrate's own line, of a surface atom that the species has changed, in eV", "methods_and_checks": ["Plane-wave PAW DFT in VASP 6.6.1, as the difference of total energies with and without a core hole, corrected on a surface for the hole's periodic images. Each functional takes the same structure, which r²SCAN+rVV10 in our DFT code relaxed, mostly from a learned potential's proposal. Each element's binding energies are tied to one measured line, so the functionals' agreement on their size shows little, and it's their changes between members that test them. The runs have a frozen core, and on our test molecules r²SCAN's 2p shifts of Al, Si, P and S were on average 6 to 7% larger than all-electron PySCF's, by up to 0.6 eV, and some metals' were off by as large a share or more. A small shift whose initial- and final-state parts nearly cancel can be off by a larger one. A member with unlike atoms of an element gives the sort that its note names. Unless the quantity names an element, that atom can be of another element from one member to the next, as the one that binds comes first. Outside metals each face has its own zero, its vacuum level, so a change of binding energy between faces includes that of their potentials, and spectra wouldn't show it as it stands. Members can differ in their site and coverage, and their own records have the known errors."], "members": [{"member": "AlHMe2", "note": "1s of surface O bonded to Si, and to Al of the species; its sort is unchecked against measurements", "r²SCAN": -1.39, "HSE06": -1.39, "PBEsol": -1.35}, {"member": "AlMe3", "note": "1s of surface O bonded to Si, and to Al of the species; its sort is unchecked against measurements", "r²SCAN": -1.6, "HSE06": -1.61, "PBEsol": -1.55}, {"member": "AlMe2(OiPr)", "note": "2p3/2 of surface Si bonded to 3 O, and to C of the species; its sort is unchecked against measurements", "r²SCAN": -0.67, "HSE06": -0.67, "PBEsol": -0.61}, {"member": "AlEt3", "note": "2p3/2 of surface Si bonded to 3 O, and to C of the species; its sort is unchecked against measurements", "r²SCAN": -0.87, "HSE06": -0.87, "PBEsol": -0.8}, {"member": "Al(NMe2)3", "note": "1s of surface O bonded to Si, and to Al of the species; its sort is unchecked against measurements", "r²SCAN": -0.91, "HSE06": -0.92, "PBEsol": -0.86}], "agreement": {"margin": 0.1, "all methods": {"on_each_member's_sign": {"agree": 5, "disagree": 0}, "on_each_pair's_order": {"agree": 9, "disagree": 0, "too_close_to_tell": 1}}, "HSE06 against r²SCAN": {"on_each_member's_sign": {"agree": 5, "disagree": 0}, "on_each_pair's_order": {"agree": 9, "disagree": 0, "too_close_to_tell": 1}, "mean_difference": -0.004, "mean_absolute_difference_as_percent_of_the_mean_size": 0.4, "mean_absolute_difference_in_changes_between_members_as_percent_of_their_mean_size": 1.3}, "PBEsol against r²SCAN": {"on_each_member's_sign": {"agree": 5, "disagree": 0}, "on_each_pair's_order": {"agree": 9, "disagree": 0, "too_close_to_tell": 1}, "mean_difference": 0.054, "mean_absolute_difference_as_percent_of_the_mean_size": 5.0, "mean_absolute_difference_in_changes_between_members_as_percent_of_their_mean_size": 2.9}}}]}